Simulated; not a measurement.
{"formula": "MgIn2Sn2", "space_group": "P4/mbm", "property": "electric field gradients and quadrupole couplings", "method": {"name": "r²SCAN", "program": "dft", "known_error": "In our tests on 74 crystals, 83 quadrupole couplings of various elements lay typically 10% from the measured ones, and within 25% four times in five, though small ones can be far off."}, "notes": ["The gradients are for atoms at rest. Vzz is the tensor's principal value of largest size. A coupling is the size of eQVzz/h, for the isotope's tabulated quadrupole moment Q (Stone, IAEA, INDC(NDS)-0833, 2021).", "Spin–orbit coupling is left out, which can move the gradients at and beside In and Sn. In our tests it moved some heavy elements' by next to nothing, and Bi's in Bi₂Se₃ by over half.", "The remaining notes are on the crystal's structure and ground state.", "r²SCAN puts grey tin, the reference for Sn, about 0.1 eV per atom too far below white tin, the metal (against the real difference in Mehl et al., arXiv:2010.07168). So a metal's formation energy can be about 0.1 eV too high for each Sn atom, as our fit to measured intermetallics also finds, with a wide scatter. That changes its energy above the hull only where elemental Sn is a competing phase."], "caution": "Some of these results are doubtful; see the notes after them.", "values": {"sites": {"Mg": {"Vzz_1e21_V_per_m2": 1.75, "asymmetry": 0.0, "isotope": "25Mg", "quadrupole_coupling_size_MHz": 8.44, "highest_NQR_line_MHz": 2.53}, "In": {"Vzz_1e21_V_per_m2": -4.08, "asymmetry": 0.72, "Vzz_axis": "along c", "isotope": "115In", "quadrupole_coupling_size_MHz": 76.1, "highest_NQR_line_MHz": 12.1}, "Sn": {"Vzz_1e21_V_per_m2": -9.27, "asymmetry": 0.26}}}, "structure": {"cell": {"a": 7.73, "c": 4.529}, "sites": [["Mg", "2a", 0, 0, 0], ["In", "4h", 0.1707, 0.6707, 0.5], ["Sn", "4g", 0.3636, 0.8636, 0]], "relaxed_in": "r²SCAN", "starting_structure": "a calculated one from the Alexandria database"}, "ground_state": {"method": "r²SCAN", "program": "dft", "energy_above_hull_meV_per_atom": 152, "magnetic_order": "none"}, "notes_on_the_results": {"notes": ["By Löwdin's projections, In's p orbital along the axis of Vzz holds 0.62 electrons, and the two across it 0.59 each on average. These counts move charge from anions to cations, so they compare only between sites with like neighbours, and to about 0.03 electron. In our tests an imbalance of under 0.2 electron followed the gradient poorly.", "At Mg and Sn, a coarser mesh of k-points may change the gradient by up to a quarter, or by 0.04 × 10²¹ V/m² where it is small.", "The remaining notes are on the crystal's structure and ground state.", "Another structure of this formula, one from Alexandria in space group C2/m, lies 54 meV per atom below the crystal."]}, "run_times": {"this_property": ["r²SCAN single point with electric field gradients, 2 runs (10 atoms): 17 s (686 k-points) and 33 s (1,458 k-points) on 16 vCPUs (Intel Xeon).", "r²SCAN single point (10 atoms, 350 k-points): 32 s on 4 vCPUs (Intel Xeon).", "Together these used 15 vCPU-minutes."]}}